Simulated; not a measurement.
{"formula": "CsNO2", "space_group": "P3_121", "property": "point defect", "of": {"defect": "F on O's site"}, "method": {"name": "r²SCAN supercell at one k-point, searched from several starting structures in PBEsol, corrected for its size, and set against HSE06's band edges", "program": "VASP 6.6.1, with our DFT code for the band edges and the permittivity, and pydefect 0.10.1 for the correction"}, "notes": ["Charges from +1 to −1 were calculated, in a supercell of 48 atoms whose images lie 9.9 Å apart. There, at one mean-value k-point, away from Γ, VASP relaxed twelve defect structures with PBEsol, and then, with r²SCAN, the best at each charge that the defect held. A relaxation stops, often at its first step in the second functional, once it is predicted to gain under 4 meV more in the first or 8 meV in the second, and that gain is counted. One that runs out of steps may have up to 50 meV left. The size correction (after Kumagai and Oba) uses a static permittivity of 6.1 to 6.8 by axis.", "The remaining notes are on the crystal's structure and ground state.", "The gap in r²SCAN is typically 20 to 30% too narrow, by our tests."], "caution": "Some of these results are doubtful; see the notes after them.", "values": {"host_band_gap_eV": 4.29, "stable_charges": [1, 0], "further_charges_may_be_stable": true, "transition_levels": [{"charges": "+1/0", "above_valence_band_eV": 0.94, "below_conduction_band_eV": 3.36}], "formation_energy_with_fermi_level_at_valence_band_top_eV": {"+1": 1.75, "0": 2.68}, "formation_energy_with_fermi_level_in_mid_gap_eV": 2.68, "growth_for_these_energies": {"chemical_potentials_from_elements_at_0_K_eV": {"F": -4.69, "O": -1.4}, "in_equilibrium_with": ["solid CsNO₃", "solid CsF from the Materials Project", "solid Cs₃NO₄ from the Materials Project"]}, "unpaired_electrons": {"+1": 0, "0": 1}}, "structure": {"cell": {"a": 5.934, "c": 7.889}, "sites": [["Cs", "3a", 0.303, 0, "1/3"], ["N", "3b", 0.3166, 0, "5/6"], ["O", "6c", 0.1087, 0.4847, 0.0524]], "relaxed_in": "r²SCAN", "starting_structure": "a calculated one from the Materials Project"}, "ground_state": {"method": "r²SCAN", "program": "our DFT code", "energy_above_hull_meV_per_atom": 0, "magnetic_order": "none"}, "notes_on_the_results": {"notes": ["Aligned by the mean electrostatic potential, HSE06's valence-band top lies 0.87 eV below r²SCAN's, and its conduction-band bottom 0.64 eV above r²SCAN's, whose gap is 2.79 eV with the supercell's settings. Unless it is said below, a deep level stays put while those edges move, so its depth changes by that edge's shift.", "At a charge of +1, it has 1 N at 1.68 Å, where O had 1 N at 1.26 Å, and lies 0.4 Å off the site. At a charge of 0, with one unpaired electron and 97% of the atoms' spin on one N and one O, it has 1 N at 1.98 Å, where O had 1 N at 1.26 Å, and lies 0.5 Å off the site. At a charge of −1, with two unpaired electrons and 97% of the atoms' spin on one N and one O, it has 2 N at 2.68 to 2.97 Å, 4 Cs at 2.72 to 3.02 Å and 3 O at 2.91 to 2.94 Å, where O had 1 N at 1.26 Å and 1 O at 2.12 Å, and lies 0.9 Å off the site, and one N atom has moved 0.9 Å away from the defect's site.", "By these energies the crystal can't form from N₂ and O₂ at 1000 K and 1 bar (−1.03 eV for N and −1.10 eV for O), so the growth that needs the least of those gases is taken, whether or not it is the best.", "The following capture's numbers are only for information, and aren't settled, since the energy of one of its two charges isn't. At a charge of −1 the defect can capture a hole from the valence-band top, which frees 2.72 eV. Its luminescence isn't settled, since the run at a charge of 0 with the atoms held didn't finish.", "At a charge of −1, but for the move of the conduction-band bottom to HSE06's, electrons are bound hardly more deeply than in the perfect crystal, if at all, and may lie on the host. So that charge isn't counted. Whether a charge more negative than 0 is stable isn't known, since that turns on an energy that this method can't give.", "These numbers aren't settled, and are only for information. With the Fermi level at the valence-band top, the formation energy came out at 5.40 eV at a charge of −1. Counted from the valence-band top, the runs put the level (0/−1) at 2.72 eV.", "By this method, the last hole at a charge of +1 is bound hardly more deeply, if at all, than one that traps itself in the perfect crystal, which gains 1.28 eV with its self-interaction avoided. So it may belong or pass to the host, and that charge may not be stable. Each charge's spin was chosen at a k-point that splits degenerate levels, and in PBEsol unless another came close there, so a higher one may be the true one. Only the nearest neighbours are listed, so longer bonds may be left out. HSE06 often makes so wide a gap too narrow, by a few tenths of an eV or, in the widest, by over 2 eV, so levels may lie further from one edge or both than is given, and one just inside the true gap may be missed. The edges' error also passes into the formation energies of charged states, and of those with a shallow or localised carrier."], "on_the_method": {"known_error": "Twenty donors' levels were 0.15 eV from measured ones on average, but the seven deeper than 0.1 eV were 0.4 off and the worst 1.4; formation energies were 0.5 eV off for Schottky and Frenkel pairs, nearly all in halides, and a like calculation of neutral oxygen vacancies was 0.8 eV off."}}, "run_times": {"this_property": ["Our DFT code, r²SCAN single point (12 atoms, 36 k-points): 9 s on 4 vCPUs (Intel Xeon).", "Our DFT code, HSE06 single point with band energies (12 atoms, 36 k-points, bands at 3 k-points): 27 s on 16 vCPUs (AMD EPYC).", "Our DFT code, r²SCAN single point with band energies (12 atoms, 100 k-points, bands at 4 k-points): 20 s on 4 vCPUs (Intel Xeon).", "Our DFT code, r²SCAN DFPT Γ-point phonons, permittivity and Born charges with their ground state (12 atoms, 100 k-points, further k-points of its own for the field's response): 17 s on 16 vCPUs (AMD EPYC).", "pydefect, finite-size charge corrections, 11 runs: 2 to 3 s each on 4 vCPUs, summing to 23 s.", "Its runs, timed or not, include those on the perfect crystal, and any on an element, but not those behind its hull of competing phases."]}}